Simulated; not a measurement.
{"case": "Pt in place of Ni at the interface of NiSi₂(111) on Si(111), type B", "method": "The results below are calculated by density functional theory, and not measured. Each follows the name of its functional. The learned potential PET-MAD relaxed 98 starting structures. From its lowest, r²SCAN in our DFT code (PAW, 500 eV, Gaussian smearing of 0.1 eV) relaxed 8 to 0.02 eV/Å on a shifted 3×3 k-mesh, and gave the listed sites' values on 6×6. The slab has a dipole correction. Its two ends are held, at the distance that PET-MAD's relaxation or else the clean cell gave, unless r²SCAN's stress across it was over 0.3 GPa and so reset that. HSE06, also in our DFT code, ran on the whole cell at r²SCAN's structures. Its value is its difference from r²SCAN on 4×4, added to r²SCAN's. Taking that on 3×3 instead moves the energies and shifts that are given by up to 0.03 eV. For 2 of HSE06's sites our DFT code warned that a state with a gap or unpaired electrons might lie lower, which wasn't pursued. Band edges are the bulk crystal's in the same functional, placed in the cell by the potential at its atoms. For the lower density, only each region's lowest site, and any undistorted rival of a distorted one, were relaxed again by r²SCAN in a wider cell, with spin where they had it and values on 3×3. The meshes leave a change of under about 0.03 eV between the densities unresolved. A site has spin only where a moment is given. Nothing has spin–orbit coupling.", "check_against_measurements": "This method failed its check against measurements: r²SCAN missed 14 segregation and partition energies at silicides and germanides by 0.46 eV (root mean square), against 0.28 eV for guessing zero, though nearly all of those rest on one study each and about half weren't at equilibrium. Its shifts at the lowest site missed 22 measured changes in the effective barrier, mostly at unknown densities of dopant, by 0.26 eV, against 0.29 eV for guessing no change, and had the right sign for only 11 of the 15 that were 0.1 eV or more. No measurement tested the segregation energy from the semiconductor's interior, which site is lowest, the barriers themselves, or any value in HSE06 or at the lower density.", "numerical_checks": "In 24 cases at contacts, r²SCAN single points in VASP came within 0.08 eV of our DFT code's for one segregation energy each and any shift, and a finer k-mesh moved those by up to 0.04 eV. A longer search found no lower site for that energy but for a form of Se in Si that only a dense sheet can take. A slab thinner by a fifth moved four dopants' energies at one contact by up to 0.07 eV from the semiconductor's interior and 0.13 eV from the metal's.", "limits": "This is one ordered interface at 0 K, with one dopant atom in each cell. It has no steps, dislocations, vacancies, clusters or second phases, which can dominate a real sample, and nothing tests whether so much of the dopant would dissolve.", "interface": "Calculated figures here are r²SCAN's, unless another method is named. NiSi₂ (fluorite type, space group Fm-3m, with a = 5.39 Å before straining) is laid with its (111) face on Si(111), and its [−1 0 1] direction along the semiconductor's [1 0 −1]. The semiconductor has r²SCAN's own lattice, and the contact is strained to fit it, by +1.1% both along that direction and across it. That leaves it under a mean tension of 2.2 GPa, which a relaxed film lacks. That stress lowers a dopant's energy inside the contact by about 0.07 eV for each 5 Å³ that it adds, and does the opposite for one that shrinks the crystal. The Si ends in a plane of 4 Si. The next plane has 4 Si, and the one over it 4 Ni. The bonds from the semiconductor to the contact, up to 1.2 times the sum of the covalent radii, are 4 Si–Si of 2.36 Å. In type B the silicide is turned by 180° about the normal. Each Ni atom at the interface has seven Si neighbours. The slab has 29 Å of the semiconductor under 14 Å of the contact. The contact's far face is held on the strained crystal's sites, and is bare. Hydrogen closes every bond of the semiconductor's far face. The learned potential PET-MAD searched over where each crystal ends and how the two lie, with single atoms of Ni and Si added or removed, and r²SCAN relaxed 3 of its lowest structures. The lowest with no twin inside the Si was taken. Short anneals with that potential then found no lower arrangement of the same atoms. The search may have missed a lower structure, and kept only abrupt ones, so any mixing or further reaction of the two crystals is left out. The structure wasn't compared with a measured one.", "definitions": "The segregation energy is that of the cell with Pt on the lowest site found at the interface, less that with it on the lowest found in one side's interior, both in place of Ni. It is negative where the dopant prefers the interface, which reaches from about 3.1 Å under the boundary to 3.4 Å over it. The boundary is the height at which Si, below, meets NiSi₂. The energies in sites count from that lowest site at the interface. Every cell is neutral and has one dopant, so in an interior too the dopants form a sheet. Its carriers can pass to the other side, 1 to 2 nm away, so that reference isn't a bulk crystal's at a set Fermi level. The shift is the doped cell's barrier for electrons less the clean cell's, from the electrostatic potential at the deep atoms of each side, so that it includes any band bending in the first 1 to 2 nm. The barrier for holes changes by as much the other way. A barrier lies between the Fermi level and a band edge of bulk Si, and is negative where the Fermi level is in that band. Pt was also tried in place of Si or as an interstitial, with DFT only where the potential put that near the lowest. Sites that replace different atoms are compared at the chemical potentials that the crystals Si and NiSi₂ set.", "dopant_density_in_1e14_per_cm2": 1.95, "segregation_energy_eV": {"from the interior of NiSi₂": {"r2SCAN": -0.24, "HSE06": -0.12}}, "electron_barrier_shift_eV": {"r2SCAN": -0.03, "HSE06": -0.01}, "lowest_site_at_the_interface": {"relaxed_in": "r2SCAN", "place": "the second atomic layer of NiSi₂", "sort": "in place of Ni", "height_over_the_boundary_A": 2.0, "neighbours": "7 Si at 2.36 to 2.48 Å", "replaces_atom": 80}, "barriers_eV": {"r2SCAN": {"clean": {"for electrons": 0.69, "for holes": 0.09}, "doped": {"for electrons": 0.66, "for holes": 0.12}}, "HSE06": {"clean": {"for electrons": 0.87, "for holes": 0.28}, "doped": {"for electrons": 0.86, "for holes": 0.29}}}, "at_a_lower_density_in_r2SCAN": {"dopant_density_in_1e14_per_cm2": 0.49, "segregation_energy_eV": {"from the interior of NiSi₂": -0.22}, "electron_barrier_shift_eV": 0.0, "neighbours_at_the_interface": "7 Si at 2.36 to 2.49 Å"}, "over_all_sorts_of_site_in_r2SCAN": {"lowest_sort": {"at the interface": "in place of Ni", "inside Si": "in place of Si", "inside NiSi₂": "in place of Ni"}, "segregation_energy_eV": {"from the interior of Si": -1.39, "from the interior of NiSi₂": -0.24}, "electron_barrier_shift_eV": -0.03}, "sites": [{"relaxed_in": "r2SCAN", "place": "the interior of Si", "sort": "in place of Si", "height_over_the_boundary_A": -14.5, "neighbours": "4 Si at 2.33 to 2.35 Å", "replaces_atom": 36, "counts_as_the_interface": false, "energy_eV": {"r2SCAN": 1.39}, "raises_the_upper_ends_levels_against_the_lowers_by_eV": {"r2SCAN": 0.5}}, {"relaxed_in": "r2SCAN", "place": "the second atomic layer of NiSi₂", "sort": "in place of Ni", "height_over_the_boundary_A": 2.0, "neighbours": "7 Si at 2.36 to 2.48 Å", "replaces_atom": 80, "counts_as_the_interface": true, "energy_eV": {"r2SCAN": 0.0, "HSE06": 0.0}, "electron_barrier_shift_eV": {"r2SCAN": -0.03, "HSE06": -0.01}}, {"relaxed_in": "r2SCAN", "place": "the interior of NiSi₂", "sort": "in place of Ni", "height_over_the_boundary_A": 8.0, "neighbours": "8 Si at 2.45 to 2.47 Å", "replaces_atom": 107, "counts_as_the_interface": false, "energy_eV": {"r2SCAN": 0.24, "HSE06": 0.12}}], "change_in_an_electrons_potential_energy": {"about": "In r²SCAN, with the dopant on that lowest site: the median over the other atoms in slices of 4 Å, against the deep atoms of Si.", "height_over_the_boundary_A": [-30, -27, -22, -17, -14, -10, -6, -2, 2, 6, 10, 14], "eV": [0.0, 0.0, 0.0, 0.0, 0.0, 0.0, 0.0, 0.02, -0.01, 0.0, 0.03, 0.02]}, "structures": {"about": "Cartesian positions in Å, both relaxed in r²SCAN. The doped one has the lowest site at the interface, and began from PET-MAD's relaxed structure. Atoms count from 1.", "cell": [[7.6993, 0.0, 0.0], [-3.8496, 6.6678, 0.0], [0.0, 0.0, 59.7085]], "boundary_z": 38.21, "held_atoms": [1, 2, 8, 9, 15, 16, 22, 23, 29, 30, 31, 32, 111, 113, 114, 121, 123, 124, 131, 133, 134, 141, 143, 144], "clean": ["Si 3.845 2.228 7.995", "Si 5.770 3.340 8.754", "Si -1.931 3.341 11.108", "Si -0.007 4.453 11.895", "Si -0.009 4.453 14.251", "Si 1.916 5.565 15.037", "Si 1.914 5.565 17.394", "Si 1.922 5.563 7.995", "Si -0.003 0.006 8.755", "Si 7.693 0.007 11.109", "Si 1.918 1.119 11.895", "Si 1.916 1.119 14.252", "Si 3.841 2.231 15.037", "Si 3.839 2.231 17.394", "Si -0.003 2.229 7.996", "Si 1.921 3.341 8.756", "Si 1.919 3.341 11.110", "Si 3.843 4.453 11.896", "Si 3.841 4.453 14.252", "Si -1.934 5.565 15.037", "Si -1.935 5.565 17.394", "Si -1.929 5.562 7.995", "Si 3.846 0.006 8.754", "Si 3.843 0.007 11.109", "Si 5.767 1.119 11.895", "Si 5.766 1.119 14.251", "Si -0.009 2.231 15.037", "Si -0.011 2.231 17.394", "H 3.842 2.230 6.500", "H 1.920 5.561 6.500", "H 0.000 2.229 6.501", "H -1.929 5.562 6.500", "Si 7.688 0.009 18.180", "Si 7.686 0.010 20.537", "Si 1.911 1.121 21.322", "Si 1.910 1.122 23.679", "Si 3.834 2.234 24.465", "Si 3.832 2.234 26.822", "Si 5.756 3.346 27.607", "Si 5.755 3.346 29.964", "Si -0.020 4.458 30.750", "Si -0.023 4.459 33.107", "Si 1.902 5.571 33.892", "Si 5.763 3.343 18.180", "Si -1.938 3.343 20.537", "Si -0.013 4.455 21.322", "Si -0.015 4.456 23.679", "Si 1.909 5.567 24.465", "Si 1.907 5.568 26.822", "Si 7.681 0.012 27.607", "Si 7.680 0.012 29.964", "Si 1.905 1.124 30.750", "Si 1.902 1.125 33.107", "Si 3.826 2.237 33.892", "Si 3.839 0.009 18.180", "Si 3.837 0.010 20.537", "Si 5.761 1.121 21.322", "Si 5.759 1.122 23.679", "Si -0.016 2.233 24.465", "Si -0.018 2.234 26.822", "Si 1.907 3.346 27.607", "Si 1.905 3.346 29.964", "Si 3.829 4.458 30.750", "Si 3.827 4.459 33.107", "Si -1.948 5.571 33.892", "Si 1.914 3.343 18.180", "Si 1.912 3.344 20.536", "Si 3.836 4.455 21.322", "Si 3.834 4.456 23.679", "Si -1.941 5.567 24.465", "Si -1.943 5.568 26.822", "Si 3.831 0.012 27.607", "Si 3.830 0.012 29.964", "Si 5.754 1.124 30.750", "Si 5.752 1.125 33.107", "Si -0.023 2.237 33.892", "Si 1.907 5.567 36.251", "Si 7.682 0.010 37.032", "Si 7.652 0.027 39.392", "Ni 1.877 5.584 40.234", "Si 1.863 5.592 42.462", "Si 1.875 1.140 40.777", "Ni -0.063 4.481 43.215", "Si 3.831 2.233 36.251", "Si 5.757 3.344 37.032", "Si 5.728 3.361 39.393", "Ni 3.802 2.250 40.234", "Si 3.788 2.258 42.462", "Si -0.050 4.474 40.777", "Ni 1.862 1.147 43.215", "Si -1.943 5.567 36.251", "Si 3.832 0.010 37.032", "Si 3.803 0.027 39.393", "Ni -1.973 5.584 40.235", "Si -1.987 5.591 42.462", "Si 5.725 1.140 40.777", "Ni 3.787 4.481 43.215", "Si -0.018 2.233 36.251", "Si 1.907 3.344 37.032", "Si 1.878 3.361 39.392", "Ni -0.048 2.250 40.234", "Si -0.062 2.258 42.462", "Si 3.800 4.474 40.777", "Ni 5.712 1.147 43.215", "Si 5.732 1.135 45.525", "Si 1.866 3.367 43.935", "Ni 3.811 0.021 46.274", "Si 3.834 0.008 48.603", "Si -0.035 2.242 47.041", "Ni -1.935 5.562 49.360", "Si -1.929 5.558 51.691", "Si 5.766 1.115 50.157", "Ni 3.845 4.446 52.450", "Si 3.846 0.001 53.209", "Si 3.808 4.469 45.525", "Si 3.790 0.034 43.935", "Ni 1.886 3.355 46.274", "Si 1.909 3.342 48.603", "Si -1.960 5.576 47.041", "Ni -0.011 2.228 49.360", "Si -0.004 2.224 51.691", "Si 3.842 4.449 50.157", "Ni 5.770 1.112 52.450", "Si 1.921 3.335 53.209", "Si 1.883 1.135 45.525", "Si 5.715 3.368 43.935", "Ni 7.661 0.022 46.274", "Si 7.684 0.008 48.603", "Si 3.814 2.242 47.041", "Ni 1.914 5.561 49.360", "Si 1.920 5.558 51.691", "Si 1.917 1.115 50.157", "Ni -0.004 4.446 52.450", "Si 7.695 0.001 53.209", "Si -0.042 4.468 45.525", "Si 7.640 0.033 43.935", "Ni 5.736 3.355 46.274", "Si 5.759 3.342 48.603", "Si 1.890 5.576 47.041", "Ni 3.839 2.228 49.360", "Si 3.845 2.224 51.691", "Si -0.008 4.449 50.157", "Ni 1.921 1.112 52.450", "Si 5.771 3.335 53.209"], "doped": ["Si 3.845 2.228 7.865", "Si 5.770 3.340 8.624", "Si -1.932 3.342 10.980", "Si -0.008 4.453 11.769", "Si -0.010 4.455 14.126", "Si 1.914 5.566 14.913", "Si 1.911 5.568 17.272", "Si 1.922 5.563 7.866", "Si -0.003 0.006 8.625", "Si 7.693 0.007 10.981", "Si 1.917 1.119 11.769", "Si 1.915 1.121 14.126", "Si 3.839 2.232 14.913", "Si 3.836 2.234 17.271", "Si -0.003 2.229 7.867", "Si 1.921 3.341 8.627", "Si 1.918 3.342 10.982", "Si 3.842 4.453 11.769", "Si 3.840 4.455 14.127", "Si -1.936 5.566 14.914", "Si -1.938 5.568 17.272", "Si -1.929 5.562 7.865", "Si 3.846 0.006 8.625", "Si 3.843 0.008 10.981", "Si 5.767 1.119 11.768", "Si 5.765 1.121 14.126", "Si -0.011 2.232 14.913", "Si -0.013 2.234 17.271", "H 3.842 2.230 6.370", "H 1.920 5.561 6.371", "H 0.000 2.229 6.372", "H -1.929 5.562 6.370", "Si 7.685 0.012 18.059", "Si 7.683 0.013 20.417", "Si 1.907 1.124 21.205", "Si 1.904 1.125 23.563", "Si 3.829 2.237 24.350", "Si 3.826 2.238 26.708", "Si 5.749 3.350 27.498", "Si 5.747 3.350 29.858", "Si -0.026 4.464 30.640", "Si -0.029 4.466 32.998", "Si 1.891 5.575 33.805", "Si 5.760 3.345 18.058", "Si -1.942 3.346 20.417", "Si -0.018 4.458 21.204", "Si -0.020 4.459 23.562", "Si 1.903 5.571 24.349", "Si 1.900 5.572 26.707", "Si 7.674 0.016 27.493", "Si 7.672 0.017 29.851", "Si 1.896 1.129 30.639", "Si 1.892 1.131 32.998", "Si 3.819 2.243 33.777", "Si 3.835 0.012 18.059", "Si 3.833 0.013 20.417", "Si 5.757 1.124 21.204", "Si 5.754 1.125 23.562", "Si -0.022 2.237 24.350", "Si -0.025 2.239 26.708", "Si 1.899 3.350 27.494", "Si 1.897 3.351 29.851", "Si 3.819 4.464 30.640", "Si 3.812 4.467 32.998", "Si -1.959 5.573 33.778", "Si 1.911 3.345 18.058", "Si 1.908 3.346 20.417", "Si 3.832 4.458 21.204", "Si 3.829 4.459 23.562", "Si -1.946 5.570 24.349", "Si -1.949 5.571 26.708", "Si 3.824 0.016 27.493", "Si 3.822 0.017 29.851", "Si 5.746 1.125 30.640", "Si 5.741 1.125 32.998", "Si -0.037 2.243 33.778", "Si 1.892 5.572 36.175", "Si 7.680 0.024 36.925", "Si 7.716 0.077 39.285", "Pt 1.863 5.588 40.184", "Si 1.858 5.593 42.548", "Si 1.859 1.145 40.763", "Ni -0.083 4.473 43.221", "Si 3.821 2.241 36.134", "Si 5.742 3.352 36.929", "Si 5.714 3.365 39.299", "Ni 3.780 2.249 40.180", "Si 3.786 2.258 42.425", "Si -0.148 4.430 40.784", "Ni 1.857 1.147 43.182", "Si -1.957 5.572 36.134", "Si 3.804 0.025 36.925", "Si 3.711 0.077 39.285", "Ni -1.987 5.598 40.179", "Si -1.990 5.589 42.425", "Si 5.710 1.240 40.784", "Ni 3.796 4.473 43.217", "Si -0.036 2.241 36.135", "Si 1.893 3.333 36.924", "Si 1.864 3.275 39.284", "Ni -0.057 2.252 40.181", "Si -0.066 2.258 42.426", "Si 3.872 4.428 40.784", "Ni 5.706 1.167 43.221", "Si 5.734 1.142 45.528", "Si 1.860 3.360 43.923", "Ni 3.812 0.020 46.263", "Si 3.836 0.006 48.600", "Si -0.034 2.240 47.040", "Ni -1.932 5.563 49.361", "Si -1.929 5.558 51.691", "Si 5.768 1.112 50.154", "Ni 3.845 4.446 52.450", "Si 3.846 0.001 53.209", "Si 3.815 4.463 45.526", "Si 3.778 0.039 43.922", "Ni 1.887 3.350 46.263", "Si 1.911 3.338 48.600", "Si -1.960 5.578 47.041", "Ni -0.006 2.224 49.360", "Si -0.004 2.224 51.691", "Si 3.843 4.447 50.154", "Ni 5.770 1.112 52.450", "Si 1.921 3.335 53.209", "Si 1.885 1.132 45.506", "Si 5.710 3.369 43.957", "Ni 7.664 0.021 46.263", "Si 7.687 0.007 48.600", "Si 3.812 2.239 47.040", "Ni 1.918 5.559 49.354", "Si 1.920 5.558 51.691", "Si 1.918 1.113 50.158", "Ni -0.004 4.446 52.450", "Si 7.695 0.001 53.209", "Si -0.049 4.461 45.528", "Si 7.641 0.039 43.923", "Ni 5.735 3.354 46.295", "Si 5.759 3.341 48.615", "Si 1.889 5.575 47.031", "Ni 3.839 2.223 49.361", "Si 3.845 2.224 51.691", "Si -0.005 4.448 50.154", "Ni 1.921 1.112 52.450", "Si 5.771 3.335 53.209"]}, "run_times": ["r²SCAN relaxation in our DFT code, 11 runs (144 to 145 atoms): 97 to 244 s each on 16 vCPUs (AMD EPYC, Intel Xeon).", "search of the dopant's sites with the learned potential PET-MAD (144 atoms): 328 s on 16 vCPUs (Intel Xeon).", "r²SCAN single point in our DFT code, 13 runs (2 to 144 atoms): 3 to 594 s each on 16 vCPUs (AMD EPYC, Intel Xeon).", "HSE06 single point in our DFT code, 6 runs (144 atoms): 219 to 375 s each on 32 vCPUs (AMD EPYC).", "r²SCAN relaxation in our DFT code, 3 runs (576 atoms): 693 to 871 s each on 60 vCPUs (Intel Xeon).", "r²SCAN single point in our DFT code, 3 runs (576 atoms): 712 to 921 s each on 60 vCPUs (Intel Xeon).", "r²SCAN band edges of a bulk crystal in our DFT code, 2 runs (2 atoms): 5 s each on 16 vCPUs (AMD EPYC).", "HSE06 band edges of a bulk crystal in our DFT code (2 atoms): 7 s on 16 vCPUs (AMD EPYC)."]}